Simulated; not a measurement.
{"formula": "KHg2RuCl8", "space_group": "P-1", "property": "refractive index and optical absorption", "method": {"name": "r²SCAN+rVV10 by independent particles, moved to HSE06's gap, without excitons, local fields, phonons or spin–orbit coupling", "program": "dft", "known_error": "We have no test on magnets, and in our tests on 54 other crystals with direct gaps over 1.2 eV, it missed the refractive index measured below the gap by 3% on average."}, "notes": ["Spin–orbit coupling, which is left out, may change the gap and this spectrum.", "The onsets share the error of HSE06's gap. In our one test on a magnet of a 4d or 5d metal HSE06's gap was about 2 eV wider than the measured one, and in 44 magnetic insulators of 3d metals it missed by 0.7 eV on average.", "The remaining notes are on the crystal's structure and ground state.", "Without a U, the gap in r²SCAN+rVV10 of a compound with moments on an open d shell can be several times too narrow.", "The magnetic orders were compared without spin–orbit coupling, which is strong on Ru, and can change which is lowest.", "r²SCAN+rVV10 can choose the wrong magnetic order, or give one to a crystal that really has none."], "caution": "Some of these results are doubtful; see the notes after them.", "structure": {"cell": {"a": 6.616, "b": 6.319, "c": 7.775, "alpha": 95.71, "beta": 91.88, "gamma": 91.17}, "sites": [["K", "1a", 0, 0, 0], ["Hg", "2i", 0.4846, 0.4807, 0.2419], ["Ru", "1g", 0, 0.5, 0.5], ["Cl", "2i", 0.1911, 0.7448, 0.6883], ["Cl", "2i", 0.1187, 0.6673, 0.2666], ["Cl", "2i", 0.2868, 0.2801, 0.4764], ["Cl", "2i", 0.4009, 0.234, 0.9485]], "relaxed_in": "r²SCAN+rVV10", "starting_structure": "a calculated one from the Alexandria database"}, "values": {"refractive_index_at_long_wavelengths": 1.95, "electronic_permittivity": 3.79, "refractive_index_at_589_nm": 2.03, "refractive_index_at_589_nm_by_polarisation": {"at 19° from b": 1.94, "at 22° from c": 2.03, "at 22° from a": 2.11}, "birefringence_at_long_wavelengths": 0.141, "birefringence_at_589_nm": 0.164, "abbe_number": null, "onset_of_direct_absorption_at_1_per_μm_eV": 2.28, "onset_above_band_gap_eV": 0.01, "onset_of_direct_absorption_at_10_per_μm_eV": 3.85, "direct_absorption_at_589_nm_per_μm": 0, "efficiency_of_an_ideal_solar_cell_0.5_μm_thick_by_direct_absorption_percent": 5.2}, "ground_state": {"method": "r²SCAN+rVV10", "program": "dft", "energy_above_hull_meV_per_atom": 18, "magnetic_order": "antiferromagnetic", "kind_of_order_is_decided_in_this_method": false}, "notes_on_the_results": {"notes": ["Every transition is moved up by 1.40 eV, which makes the least direct gap 2.27 eV, as in HSE06. That is also its band gap, to within 0.02 eV.", "The transition across r²SCAN+rVV10's least direct gap is forbidden or nearly so: its Kane energy 2|p|²/m is under 0.01 eV. No transition at that point up to 3.0 eV higher has a mean Kane energy of 1 eV.", "Some polarisation reaches 1 per μm at 2.27 eV, but from 2.43 to 3.13 eV none does, and only at 3.69 eV do they all. The first polarisation lies at 11° from b and the last at 12° from b, 18° apart. In between, the strongest absorption falls back to 0.00 per μm, at 3.03 eV.", "Up to 9 eV, the mean ε₂, smoothed by 0.1 eV, has peaks of 3.9 at 4.3 eV, 3.8 at 6.7 eV and 4.1 at 7.4 eV.", "The mean index rises by 0.0410 from 656 to 486 nm, for an Abbe number of 25.2, which doesn't count, since the crystal absorbs at or near those wavelengths.", "Sunlight (AM1.5G) offers 9.6 mA/cm² above the band gap of 2.26 eV, of which a film 500 nm thick on a mirror, with no reflection at its front, absorbs 2.9. With only the radiative loss of a perfect absorber with that gap, a film's efficiency would be 5.2%. That is as uncertain as the absorption near the edge.", "The shift exceeds the gap that it corrects, so the strength of the absorption near the edge is uncertain. Where that absorption is strong, the index is uncertain too, even at long wavelengths. In a magnet one shift for all transitions is crude, and those within an ion's own shell, which colour many such crystals, are missing. If p, d or f levels of Hg form a band edge, spin–orbit coupling mixes them, which can brighten a weak or forbidden transition, though not one that parity forbids, and can shrink the spread between polarisations.", "A weaker band lies below the main absorption, and the onset at 1 per μm may be either's.", "The remaining notes are on the crystal's structure and ground state.", "The crystal's relaxation moved far from the starting structure.", "The magnetic order is undecided, since the lowest states are too close to rank with confidence.", "The gap depends on the order: in r²SCAN+rVV10 and on the same k-points, another state, with a net moment of 1.0 μB per formula unit, has a gap that is 0.15 eV narrower."]}, "run_times": {"this_property": ["HSE06 single point with band energies (24 atoms, 12 k-points, bands at 5 k-points, spin-polarised): 80 s on 32 vCPUs (Intel Xeon).", "r²SCAN+rVV10 single point with independent-particle optics (24 atoms, 63 k-points, 247 bands, k·p interpolation between the k-points, spin-polarised): 99 s on 16 vCPUs (Intel Xeon).", "r²SCAN+rVV10 single point with independent-particle optics (24 atoms, 63 k-points, 1 k-point for the optics, 47 empty bands, spin-polarised): 1.8 min on 16 vCPUs (Intel Xeon).", "Together these used 98 vCPU-minutes."]}}